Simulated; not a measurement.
{"formula": "Ag5Zn4Ga2", "space_group": "C2/m", "property": "plasma frequency and Fermi velocity", "method": {"name": "r²SCAN", "program": "The DFT code and BoltzTraP2 26.3.1", "known_error": "In our tests on 28 metals, its plasma frequencies missed the measured ones by 13% in the median and were mostly too high, most of all in the magnets Fe and FeSn, at 1.7 and 2.6 times the measured."}, "notes": ["BoltzTraP2 interpolated the bands from 7352 irreducible k-points. The sums over the Fermi surface are at 300 K, without spin–orbit coupling. The plasma frequency is Drude's, unscreened. All electrons are taken to have one mean free path λ, which isn't calculated. Correlations that make electrons heavier are left out."], "values": {"plasma_frequency_eV": 6.88, "rms_fermi_velocity_1e5_m_per_s": 10.7, "resistivity_times_mean_free_path_1e-16_ohm_m2": 11.8, "lowest_plasma_frequency_eV": 6.32, "highest_plasma_frequency_eV": 7.19, "resistivity_times_mean_free_path_along_best_axis_1e-16_ohm_m2": 11.0, "resistivity_times_mean_free_path_along_worst_axis_1e-16_ohm_m2": 13.0}, "structure": {"cell": {"a": 9.033, "b": 4.044, "c": 9.868, "beta": 103.78}, "sites": [["Ag", "2a", 0, 0, 0], ["Ag", "4i", 0.2795, 0, 0.9015], ["Ag", "4i", 0.3647, 0, 0.5524], ["Zn", "4i", 0.178, 0, 0.2716], ["Zn", "4i", 0.445, 0, 0.18], ["Ga", "4i", 0.0895, 0, 0.6397]], "relaxed_in": "r²SCAN", "starting_structure": "a calculated one from the Alexandria database"}, "ground_state": {"method": "r²SCAN", "program": "dft", "energy_above_hull_meV_per_atom": 57, "magnetic_order": "none"}, "notes_on_the_results": {"notes": ["The plasma frequency is 7.19 eV along b, 7.09 along c and 6.32 normal to the bc plane, with a root mean square of 6.88. On their own k-mesh, these sums have 0.25 states per eV and atom at the Fermi level.", "The resistivity times λ is 11.0 × 10⁻¹⁶ Ω m² along b, 11.7 at 9° from c and 13.0 at 9° from the normal to the bc plane, with a harmonic mean of 11.8."]}, "run_times": {"this_property": ["r²SCAN single point with band energies, 17 runs (11 atoms, 288 k-points): from 11 s (bands at 134 k-points) to 46 s (bands at 1,050 k-points) on 16 vCPUs (Intel Xeon), summing to 9.2 min.", "BoltzTraP2, band interpolation and Boltzmann transport, 4 runs (11 atoms, 6 bands): from 10 s (134 irreducible k-points) to 36 s (2,452 irreducible k-points) on 4 vCPUs (AMD EPYC), summing to 71 s.", "BoltzTraP2, band interpolation and Boltzmann transport (11 atoms, 6 bands, 7,352 irreducible k-points): 2.4 min on 32 vCPUs (AMD EPYC).", "Together these used 3.8 vCPU-hours."]}}